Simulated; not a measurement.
{"formula": "La2NHTe", "space_group": "I-4m2", "property": "orbital make-up of the electronic states", "method": {"name": "r²SCAN, with Löwdin's projections of the states", "program": "our DFT code", "known_error": "In our tests on 61 crystals, our DFT code and VASP agreed within 0.05 eV on a centre and 1 point on a share nine times in ten, but another choice of orbitals often changes a share by 10 to 60% of itself, and typically moves a centre by 0.1 eV, or by 0.3 for an early metal's d and 0.7 for a metal's p."}, "notes": ["Our DFT code projects the states on free atoms' orbitals, made orthogonal by Löwdin's method, and our own script averages over energy, so counts and shares are approximate.", "A shell's centre is the mean energy of the middle 80% of its filled states, over all its element's atoms, and its marks are the means around their 10% and 90% points. Its count includes its share of the bonds, so a formally empty shell has one too.", "What a shell has below the lowest energy that is counted, as in the 2s bands of N, O and F, is left out, so its count can be short.", "Energies are from the valence-band top, and states are counted down to −12 eV, or −17 for Te 5s. A shell may have gaps between its marks, so its centre is a mean and needn't be a level. Weight in a distant band can pull a mark far out, and the centre too.", "The shares of the highest filled and the lowest empty state are means over any states that are degenerate with them. Those within 0.3 eV can differ, since a flatter band nearby can outweigh that state.", "The rest of the states lies in shells that aren't named, such as most elements' outer s, or in no orbital, as between the atoms. Most metals' empty p shells aren't projected on, so their neighbours' counts and shares take in part of that weight.", "The d shell of La is wide enough to take in part of the neighbours' states, so its weight in the filled states can be too high.", "The f shell of La is empty in the free atom, so its count is mixed in from other states, and its weight in the filled states depends much on the projection.", "These states are calculated without spin–orbit coupling, which would split Te 5p.", "The remaining notes are on the crystal's structure and ground state.", "With spin–orbit coupling a gap in r²SCAN is usually too narrow, so it needn't be nearer the real one than the gap without."], "caution": "The crystal's structure or ground state is in some doubt; see the notes after the results.", "structure": {"cell": {"a": 4.05, "c": 13.44}, "sites": [["La", "4e", 0, 0, 0.3465], ["N", "2c", 0, 0.5, 0.25], ["H", "2d", 0, 0.5, 0.75], ["Te", "2a", 0, 0, 0]], "relaxed_in": "r²SCAN", "starting_structure": "a calculated one from the Alexandria database"}, "values": {"filled_shells": {"La 5d": {"electrons_per_atom": 1.7, "centre_eV": -2.27, "lower_mark_eV": -8.0, "upper_mark_eV": -0.7}, "La 4f": {"electrons_per_atom": 0.2, "centre_eV": -1.2, "lower_mark_eV": -4.8, "upper_mark_eV": -0.3}, "N 2p": {"electrons_per_atom": 3.9, "centre_eV": -1.16, "lower_mark_eV": -2.2, "upper_mark_eV": -0.4}, "H 1s": {"electrons_per_atom": 1.1, "centre_eV": -3.19, "lower_mark_eV": -3.7, "upper_mark_eV": -1.9}, "Te 5s": {"electrons_per_atom": 1.7, "centre_eV": -10.0, "lower_mark_eV": -10.3, "upper_mark_eV": -9.6}, "Te 5p": {"electrons_per_atom": 4.6, "centre_eV": -1.58, "lower_mark_eV": -2.8, "upper_mark_eV": -0.3}}, "shares_within_0.3_eV_of_the_valence_band_top_percent": {"Te 5p": 55, "N 2p": 26, "La 5d": 11, "La 4f": 5, "the rest": 3}, "shares_within_0.3_eV_of_the_conduction_band_bottom_percent": {"La 5d": 89, "N 2p": 4, "La 4f": 2, "Te 5p": 2, "the rest": 2}, "shares_of_the_highest_filled_state_percent": {"N 2p": 79, "La 4f": 10, "La 5d": 3, "Te 5p": 1, "the rest": 6}, "shares_of_the_lowest_empty_state_percent": {"La 5d": 95, "N 2p": 4, "the rest": 2}}, "ground_state": {"method": "r²SCAN", "program": "our DFT code", "energy_above_hull_meV_per_atom": 0, "magnetic_order": "none"}, "notes_on_the_results": {"notes": ["The remaining notes are on the crystal's structure and ground state.", "Without spin–orbit coupling, a narrow gap in r²SCAN of a compound of Sb, Te, Hg or Tl can be too wide as well as too narrow."]}, "run_times": {"this_property": ["Our DFT code, r²SCAN single point with density of states (5 atoms, 7×7×7 k-mesh, 14×14×14 k-mesh for the density of states): 66 s on 4 vCPUs (Intel Xeon)."]}}